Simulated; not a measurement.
{"formula": "AmTc2O8", "space_group": "P-3m1", "property": "optical response and colour of a metal", "method": {"name": "r²SCAN+rVV10", "program": "dft", "known_error": "In our tests on 21 metals, its reflectance near 633 nm missed the measured one by 4 percentage points in the median, but by 19 to 28 in copper, TiN and AuAl₂, and in an earlier test by 38 in VN."}, "notes": ["The spectrum is that of independent particles, without local fields or spin–orbit coupling. The free electrons' damping isn't calculated, but taken as 0.1 eV. The transitions between bands are smeared by 0.1 eV, and their lifetimes, which would smooth peaks and dips, are left out.", "A reflectance is a flat surface's at normal incidence, and the colour is that of its mirror reflection in daylight. They and ε are means over polarisations. The film is free-standing and has that mean ε, and the sunlight is AM1.5G. The sphere is far smaller than the wavelength, and a value for a range is a mean over photon energy. The dip is the lowest clear local minimum from 390 to 750 nm, and its place is only rough.", "These are the figures of the magnetic order that is given, and can change much with that order. The plasma energy and colour can be far off if the moments are false. Correlation, which makes the electrons of a narrow f band heavier, is left out, so the real plasma energies are probably lower. Local fields would change ε most for light polarised perpendicular to its layers. r²SCAN+rVV10 misplaces the f levels of Am, so the transitions from or to them are unreliable.", "The remaining notes are on the crystal's structure and ground state.", "Nearly all the compounds of Am from which the hull is built are copies of like elements' compounds, so a missing competing phase is likelier than usual.", "A partly filled 5f shell has several states in r²SCAN, and a calculation can end in one that is up to 0.1 eV per atom above the lowest, with another gap and another ranking of the magnetic orders. In our tests against measurement, r²SCAN bound trivalent americium too weakly, by about 0.8 eV for each Am atom, and tetravalent by 0.4. So it can make americium divalent where it really isn't.", "The ground state's moments on americium are the spins alone, without the orbital moments that spin–orbit coupling brings. In trivalent americium, the usual kind, the orbital moment cancels the spin, so americium may really have no moment.", "r²SCAN puts the filled 5f levels of americium too high and the empty ones too low, which can close a gap, and then makes its magnetic order unreliable.", "Without a U, r²SCAN+rVV10 can turn an insulating oxide or halide with moments into a metal.", "r²SCAN+rVV10 can give a metal moments that are too large, or that the real one lacks, and can choose the wrong order."], "caution": "Some of these results are doubtful; see the notes after them.", "values": {"unscreened_plasma_energy_of_free_electrons_eV": null, "polarisation_of_plasmon_and_onset": "none, as they are those of the mean ε", "lowest_plasmon_eV": null, "interband_onset_eV": null, "reflectance_percent": {"450 nm": 16, "550 nm": 18, "633 nm": 13, "650 nm": 11}, "permittivity_at_633_nm": {"ε1": 4.3, "ε2": 0.47}, "dip_in_reflectance": {"wavelength_nm": 420, "reflectance_percent": 12}, "interband_ε2": {"0.5 eV": 15, "0.75 eV": 17, "1 eV": 9.0, "1.25 eV": 3.2, "1.5 eV": 1.5, "2 eV": 0.54, "3 eV": 1.3, "5 eV": 3.6}, "colour_CIELAB": {"L*": 48, "a*": -10, "b*": 2, "C*": 10}, "sunlight_absorbed_by_an_opaque_piece_percent": 76, "daylight_through_a_10_nm_film_percent": 80, "width_of_hyperbolic_range_eV": 0.0, "absorption_of_a_small_sphere_in_water_um2_per_um3": {"400 to 700 nm": 7.1, "700 to 1350 nm": 13}, "mean_interband_ε2_from_800_to_2500_nm": 8.9}, "structure": {"cell": {"a": 6.319, "c": 4.891}, "sites": [["Am", "1a", 0, 0, 0], ["Tc", "2d", "1/3", "2/3", 0.3619], ["O", "2d", "1/3", "2/3", 0.7086], ["O", "6i", 0.1818, 0.8182, 0.2535]], "relaxed_in": "r²SCAN+rVV10", "starting_structure": "a guess, made by putting other elements into another crystal's structure, with its cell estimated from like compounds, by learned potentials and a fit to DFT's volumes"}, "ground_state": {"method": "r²SCAN+rVV10", "program": "dft", "energy_above_hull_meV_per_atom": 16, "magnetic_order": "ferromagnetic"}, "notes_on_the_results": {"notes": ["In this method it is a semimetal, whose few free carriers depend on how the Fermi level is smeared. Their plasma energy comes out about 0.7 eV (0.8 across c and 0.4 along c), which is too rough to count as a value, and the plasmon gets none either.", "Up to 8 eV, the mean ε₂ of the transitions between bands has local peaks of 2.8 at 2.6 eV, 8.6 at 4.5 eV, 4.1 at 6.2 eV and 7.0 at 7.7 eV. It is already over 1 at 0.3 eV, the lowest energy that is looked at, so no onset is given. But it falls under 1 higher up. Counting only energies below 5 eV, it stays there longest from 3.09 eV, and that stretch ends at 3.68 eV.", "Between 0.5 and 5 eV, a small sphere of it in water absorbs with its most prominent peak at 1.29 eV, where its cross-section for each volume is 28 μm² per μm³ and ε is −2.3 + 3.1i for the polarisation that absorbs most. By 5 eV that cross-section has risen further, to 62. The sphere's plasmon needs ε₁ near −3.5 and a small ε₂.", "From 0.84 eV to 1.51 eV, ε₁ is negative for one polarisation and positive for another, and that is the widest of several such stretches. But to count as hyperbolic it has to be larger in size than ε₂ in both, and no such range is 0.05 eV wide. Within that stretch it comes nearest at 1.20 eV, where ε is −3.8 + 4.4i across c and 3.6 + 2.6i along c.", "The remaining notes are on the crystal's structure and ground state.", "The crystal's relaxation began in space group P-3 with 11 atoms in the primitive cell, and ended within 0.03 Å of the higher symmetry of space group P-3m1.", "Spin–orbit coupling takes the ground state's density of states at the Fermi level from 0.18 to 0.23 per eV per atom."]}, "run_times": {"this_property": ["r²SCAN+rVV10 single point with independent-particle optics (11 atoms, 588 k-points, 74 empty bands, k·p interpolation between the k-points, spin-polarised): 1.9 h on 16 vCPUs (Intel Xeon)."]}}